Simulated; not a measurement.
{"formula": "V3N2", "space_group": "R-3c", "property": "shifts of the vibrations at Γ with pressure", "method": {"name": "harmonic modes at Γ, from force constants by perturbation theory in r²SCAN, in cells with 2% less and more volume, with the shape and atoms relaxed", "program": "The DFT code, with our own scripts for the modes and their slopes", "known_error": "In our only test on a metal, Sb, the slope was nearly twice the measured one, while in 14 insulators without moments, half of 62 measured slopes, all under 10 cm⁻¹ per GPa, were met within 0.4."}, "notes": ["A Grüneisen parameter is −d ln ν/d ln V, and a slope is that times the frequency over the bulk modulus, both at zero pressure and 0 K.", "In our tests on 20 non-magnetic metals in r²SCAN, 1.5 times the k-points along each axis changed the highest line's Grüneisen parameter by 3% or less in 18, and by 10 and 14% in the other two.", "In our tests, two codes' Grüneisen parameters differed by up to 0.15 for lines above 170 cm⁻¹, and mostly by up to 0.4 for those from 90 to 150, and none under 90 was compared.", "The k-points can move a metal's low modes far: in our tests a denser mesh raised one by half in one metal, and made a large imaginary one real in another."], "caution": "Some of these results are doubtful; see the notes after them.", "structure": {"cell": {"a": 4.858, "c": 14.26}, "sites": [["V", "18e", 0.3228, 0, 0.25], ["N", "12c", 0, 0, 0.1584]], "relaxed_in": "r²SCAN", "starting_structure": "a calculated one, made by putting other elements into a structure from the Materials Project or the Crystallography Open Database and relaxing it with the learned potential PET-OMat"}, "values": {"highest_mode_slope_cm-1_per_GPa": 3.8, "highest_mode_gruneisen_parameter": 1.73, "least_gruneisen_parameter_of_modes_from_50_cm-1": 1.1, "modes": [{"frequency_cm-1": 220, "symmetry": "A2g", "allowed_in": "neither Raman nor infrared", "gruneisen_parameter": 1.24, "slope_cm-1_per_GPa": 0.9, "kinetic_energy_and_motion": "V 96%"}, {"frequency_cm-1": 221, "symmetry": "Eg", "allowed_in": "Raman", "gruneisen_parameter": 1.1, "slope_cm-1_per_GPa": 0.8, "kinetic_energy_and_motion": "V 99%"}, {"frequency_cm-1": 227, "symmetry": "Eu", "allowed_in": "infrared", "gruneisen_parameter": 2.67, "slope_cm-1_per_GPa": 2.0, "kinetic_energy_and_motion": "V 94%"}, {"frequency_cm-1": 264, "symmetry": "Eg", "allowed_in": "Raman", "gruneisen_parameter": 2.06, "slope_cm-1_per_GPa": 1.8, "kinetic_energy_and_motion": "V 99%"}, {"frequency_cm-1": 273, "symmetry": "Eg", "allowed_in": "Raman", "gruneisen_parameter": 1.17, "slope_cm-1_per_GPa": 1.1, "kinetic_energy_and_motion": "V 88%"}, {"frequency_cm-1": 281, "symmetry": "Eu", "allowed_in": "infrared", "gruneisen_parameter": 1.58, "slope_cm-1_per_GPa": 1.5, "kinetic_energy_and_motion": "V 96%"}, {"frequency_cm-1": 307, "symmetry": "A1g", "allowed_in": "Raman", "gruneisen_parameter": 1.25, "slope_cm-1_per_GPa": 1.3, "kinetic_energy_and_motion": "V 94%"}, {"frequency_cm-1": 308, "symmetry": "A2u", "allowed_in": "infrared", "gruneisen_parameter": 1.15, "slope_cm-1_per_GPa": 1.2, "kinetic_energy_and_motion": "V 95%"}, {"frequency_cm-1": 383, "symmetry": "A2g", "allowed_in": "neither Raman nor infrared", "gruneisen_parameter": 1.72, "slope_cm-1_per_GPa": 2.2, "kinetic_energy_and_motion": "V 88%"}, {"frequency_cm-1": 389, "symmetry": "A1u", "allowed_in": "neither Raman nor infrared", "gruneisen_parameter": 1.58, "slope_cm-1_per_GPa": 2.0, "kinetic_energy_and_motion": "V 100%"}, {"frequency_cm-1": 573, "symmetry": "A2g", "allowed_in": "neither Raman nor infrared", "gruneisen_parameter": 1.92, "slope_cm-1_per_GPa": 3.7, "kinetic_energy_and_motion": "N 84%, V 16%; stretches V–N"}, {"frequency_cm-1": 581, "symmetry": "Eu", "allowed_in": "infrared", "gruneisen_parameter": 1.85, "slope_cm-1_per_GPa": 3.6, "kinetic_energy_and_motion": "N 92%; stretches V–N"}, {"frequency_cm-1": 584, "symmetry": "Eu", "allowed_in": "infrared", "gruneisen_parameter": 1.9, "slope_cm-1_per_GPa": 3.7, "kinetic_energy_and_motion": "N 83%, V 17%; stretches V–N"}, {"frequency_cm-1": 596, "symmetry": "Eg", "allowed_in": "Raman", "gruneisen_parameter": 1.86, "slope_cm-1_per_GPa": 3.7, "kinetic_energy_and_motion": "N 91%; stretches V–N"}, {"frequency_cm-1": 626, "symmetry": "A2u", "allowed_in": "infrared", "gruneisen_parameter": 1.98, "slope_cm-1_per_GPa": 4.1, "kinetic_energy_and_motion": "N 80%, V 20%; stretches V–N"}, {"frequency_cm-1": 632, "symmetry": "A1g", "allowed_in": "Raman", "gruneisen_parameter": 1.85, "slope_cm-1_per_GPa": 3.9, "kinetic_energy_and_motion": "N 94%; stretches V–N"}, {"frequency_cm-1": 637, "symmetry": "Eg", "allowed_in": "Raman", "gruneisen_parameter": 1.6, "slope_cm-1_per_GPa": 3.4, "kinetic_energy_and_motion": "N 96%; stretches V–N"}, {"frequency_cm-1": 648, "symmetry": "A1u", "allowed_in": "neither Raman nor infrared", "gruneisen_parameter": 1.73, "slope_cm-1_per_GPa": 3.8, "kinetic_energy_and_motion": "N 100%; stretches V–N"}], "bulk_modulus_GPa": 299, "percent_change_of_axes_for_1_percent_of_volume": {"a": 0.34, "c": 0.32}}, "ground_state": {"method": "r²SCAN", "program": "dft", "energy_above_hull_meV_per_atom": 47, "magnetic_order": "none"}, "notes_on_the_results": {"notes": ["If it's really a metal, free electrons largely hide the infrared lines.", "A separate calculation of its harmonic spectrum, by frozen waves, found no imaginary mode at its own wavevectors."]}, "run_times": {"this_property": ["r²SCAN relaxation in a fixed cell, 7 runs (10 atoms, 1,024 k-points): from 5 s to 13 s (both of those: 2 steps) on 16 vCPUs, summing to 62 s.", "r²SCAN DFPT Γ-point phonons with their ground state, 3 runs (10 atoms, 1,024 k-points): 7.5 to 10 min each on 16 vCPUs, summing to 27 min.", "Together these used 7.6 vCPU-hours."]}}